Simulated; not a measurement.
{"formula": "MgInAlSe4", "space_group": "I-4", "property": "band gap", "method": {"name": "HSE06, without phonons or spin–orbit coupling, but for the values that name the coupling", "program": "dft", "known_error": "In our tests on 150 semiconductors to which it gave 1 to 4 eV, HSE06 missed the measured gap by 0.3 eV on average, and was up to about 1 eV too narrow in ionic ones."}, "notes": ["HSE06's band edges were sought on its k-mesh, at points where the ground state's bands lie at or near their edges, and where its own levels pointed to a narrower gap. So a place that symmetry doesn't fix is usually taken from those bands, and is only rough.", "In our tests on 16 gaps under 4 eV, HSE06 with the coupling was 0.2 eV narrower than measured on average, and it can be 1 eV narrower in an ionic crystal.", "Coordinates of k are in the reciprocal axes of the conventional cell."], "values": {"band_gap_eV": 2.89, "gap_type": "indirect, but nearly direct", "valence_top_at": "near k = (0.49, 0.08, 0.05)", "conduction_bottom_at": "Γ", "least_direct_gap_eV": 2.9, "least_direct_gap_at": "Γ", "band_gap_with_spin_orbit_eV": 2.81}, "structure": {"cell": {"a": 5.88, "c": 10.892}, "sites": [["Mg", "2a", 0, 0, 0], ["In", "2b", 0, 0, 0.5], ["Al", "2c", 0, 0.5, 0.25], ["Se", "8g", 0.2483, 0.2485, 0.1409]], "relaxed_in": "r²SCAN+rVV10", "starting_structure": "a calculated one from the Alexandria database"}, "ground_state": {"method": "r²SCAN+rVV10", "program": "dft", "energy_above_hull_meV_per_atom": 4, "band_gap_eV": 2.41, "magnetic_order": "none"}, "notes_on_the_results": {"notes": ["The gap with spin–orbit coupling is HSE06's, less the 0.08 eV that the coupling takes from the gap in r²SCAN on this structure.", "In r²SCAN the coupling makes the gap direct."]}, "run_times": {"this_property": ["HSE06 single point with band energies (7 atoms, 4×4×4 k-mesh, bands at 2 k-points): 37 s on 16 vCPUs (Intel Xeon).", "r²SCAN single point, 2 runs (7 atoms): 8 s (4×4×4 k-mesh) and 14 s (200 k-points) on 4 vCPUs (AMD EPYC).", "r²SCAN single point with band energies, 3 runs (7 atoms, 4×4×4 k-mesh): from 11 s (bands at 15 k-points) to 18 s (bands at 62 k-points) on 4 vCPUs (AMD EPYC), summing to 44 s.", "r²SCAN+SOC single point with band energies (7 atoms, 4×4×4 k-mesh, with a search for the band edges over many further k-points): 25 s on 16 vCPUs (AMD EPYC).", "Together these used 21 vCPU-minutes.", "Of these, the runs added for a study of the band edges with spin–orbit coupling (methods run: r²SCAN, r²SCAN+SOC) used 11 vCPU-minutes.", "A calculation may also rest on runs that weren't added for it."]}}